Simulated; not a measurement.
{"formula": "Ba6PN2F3", "space_group": "C2/m", "property": "band gap", "method": {"name": "HSE06, without phonons or spin–orbit coupling, but for the values that name the coupling", "program": "dft", "known_error": "In our tests on 150 semiconductors to which it gave 1 to 4 eV, HSE06 missed the measured gap by 0.3 eV on average, and was up to about 1 eV too narrow in ionic ones."}, "notes": ["Coordinates of k are in the reciprocal axes of the conventional cell."], "values": {"band_gap_eV": 1.86, "gap_type": "direct", "valence_top_at": "zone-boundary point k = (0, 1, 0)", "conduction_bottom_at": "zone-boundary point k = (0, 1, 0)", "least_direct_gap_eV": 1.86, "band_gap_with_spin_orbit_eV": 1.86}, "structure": {"cell": {"a": 7.175, "b": 12.469, "c": 7.025, "beta": 110.8}, "sites": [["Ba", "4i", 0.281, 0, 0.7531], ["Ba", "8j", 0.2325, 0.3162, 0.7658], ["P", "2a", 0, 0, 0], ["N", "4g", 0, 0.3313, 0], ["F", "2d", 0, 0.5, 0.5], ["F", "4h", 0, 0.1622, 0.5]], "relaxed_in": "r²SCAN+rVV10", "starting_structure": "a calculated one from the Alexandria database"}, "ground_state": {"method": "r²SCAN+rVV10", "program": "dft", "energy_above_hull_meV_per_atom": 61, "band_gap_eV": 1.24, "magnetic_order": "none"}, "notes_on_the_results": {"notes": ["Spin–orbit coupling doesn't change the gap in r²SCAN on this structure, and so is taken not to change HSE06's."]}, "run_times": {"this_property": ["HSE06 single point with band energies (12 atoms, 4×4×4 k-mesh, bands at 2 k-points): 23 s on 16 vCPUs (AMD EPYC).", "r²SCAN single point, 2 runs (12 atoms): 9 s (36 k-points) and 18 s (135 k-points) on 4 vCPUs (AMD EPYC).", "r²SCAN single point with band energies (12 atoms, 36 k-points, bands at 80 k-points): 8 s on 16 vCPUs (AMD EPYC).", "r²SCAN single point with band energies (12 atoms, 36 k-points, bands at 43 k-points): 19 s on 4 vCPUs (AMD EPYC).", "r²SCAN+SOC single point with band energies (12 atoms, 36 k-points, with a search for the band edges over many further k-points): 33 s on 16 vCPUs (Intel Xeon).", "Together these used 20 vCPU-minutes.", "Of these, the runs added for a study of the band edges with spin–orbit coupling (methods run: r²SCAN, r²SCAN+SOC) used 14 vCPU-minutes.", "A calculation may also rest on runs that weren't added for it."]}}